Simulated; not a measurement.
{"formula": "Ag5Rh2F12", "space_group": "C2/m", "property": "altermagnetism and spin splitting", "method": {"name": "r²SCAN", "program": "dft", "known_error": "Its classing of a given order agreed with a second analysis for all 137 antiferromagnets in our tests, so it is as sure as the calculated order and structure."}, "notes": ["The remaining notes are on the crystal's structure and ground state.", "r²SCAN can choose the wrong magnetic order, or give one to a crystal that really has none."], "caution": "The crystal's structure or ground state is in some doubt; see the notes after the results.", "values": {"is_altermagnet": false, "largest_spin_moment_within_a_sphere_μB": 0.44}, "structure": {"cell": {"a": 12.935, "b": 6.122, "c": 7.37, "beta": 108.73}, "sites": [["Ag", "2a", 0, 0, 0], ["Ag", "4i", 0.2867, 0, 0.1021], ["Ag", "4i", 0.3029, 0, 0.6932], ["Rh", "4h", 0, 0.2516, 0.5], ["F", "4i", -0.0044, 0, 0.3258], ["F", "4i", 0.4956, 0, 0.3204], ["F", "8j", 0.1301, 0.2346, 0.0536], ["F", "8j", 0.1604, 0.2613, 0.5807]], "relaxed_in": "r²SCAN", "starting_structure": "a calculated one from the Alexandria database"}, "ground_state": {"method": "r²SCAN", "program": "dft", "energy_above_hull_meV_per_atom": 56, "magnetic_order": "antiferromagnetic"}, "notes_on_the_results": {"notes": ["In the calculated order, spins are opposed in all of the Ag1–Ag1 pairs at 6.12 Å and in half at 7.16 Å. An element's sites are numbered as they come in the structure. The real crystal's pattern can be another.", "It isn't an altermagnet, since a translation takes one spin's atoms to the other's, which makes the two spins' bands the same at every k-point. None of the orders that were searched is one.", "The remaining notes are on the crystal's structure and ground state.", "Without a U, the gap in r²SCAN of a compound with moments on an open d shell can be several times too narrow."]}}